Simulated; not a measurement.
{"formula": "La3Ir7Zn2", "space_group": "R-3m", "property": "electric field gradients and quadrupole couplings", "method": {"name": "r²SCAN", "program": "dft", "known_error": "These runs use's own PAW data, which differ from the ground state's."}, "notes": ["The gradients are for atoms at rest. Vzz is the tensor's principal value of largest size. A coupling is the size of eQVzz/h, for the isotope's tabulated quadrupole moment Q (Stone, IAEA, INDC(NDS)-0833, 2021). A site's number counts its element's sites in the structure's order.", "Spin–orbit coupling is left out, which can move the gradients at and beside Ir. In our tests it moved some heavy elements' by next to nothing, and Bi's in Bi₂Se₃ by over half."], "caution": "Some of these results are doubtful; see the notes after them.", "values": {"sites": {"La1": {"Vzz_1e21_V_per_m2": 10.3, "asymmetry": 0.0, "isotope": "139La", "quadrupole_coupling_size_MHz": 51.3, "highest_NQR_line_MHz": 11.0}, "La2": {"Vzz_1e21_V_per_m2": -0.42, "asymmetry": 0.0, "isotope": "139La", "quadrupole_coupling_size_MHz": 2.09, "highest_NQR_line_MHz": 0.449}, "Ir1": {"Vzz_1e21_V_per_m2": -19.7, "asymmetry": 0.0, "Vzz_axis": "along c", "isotope": "191Ir", "quadrupole_coupling_size_MHz": 389, "highest_NQR_line_MHz": 194}, "Ir2": {"Vzz_1e21_V_per_m2": -26.4, "asymmetry": 0.14, "Vzz_axis": "at 57° to its shortest bond (to Zn)", "isotope": "191Ir", "quadrupole_coupling_size_MHz": 521, "highest_NQR_line_MHz": 261}, "Zn": {"Vzz_1e21_V_per_m2": -8.48, "asymmetry": 0.0, "isotope": "67Zn", "quadrupole_coupling_size_MHz": 25.0, "highest_NQR_line_MHz": 7.5}}}, "structure": {"cell": {"a": 5.48, "c": 25.194}, "sites": [["La", "3a", 0, 0, 0], ["La", "6c", 0, 0, 0.1399], ["Ir", "3b", 0, 0, 0.5], ["Ir", "18h", 0.1643, 0.8357, 0.2517], ["Zn", "6c", 0, 0, 0.3349]], "relaxed_in": "r²SCAN", "starting_structure": "a calculated one from the Alexandria database"}, "ground_state": {"method": "r²SCAN", "program": "dft", "energy_above_hull_meV_per_atom": 0, "magnetic_order": "none"}, "notes_on_the_results": {"notes": ["By Löwdin's projections in the DFT code, Ir1's d orbitals hold 7.89 electrons, and dxy + dx²−y² − (dxz + dyz)/2 − dz² is +0.32, with z along the axis of Vzz; Ir2's d orbitals hold 8.10 electrons, and dxy + dx²−y² − (dxz + dyz)/2 − dz² is +0.23, with z along the axis of Vzz. These counts move charge from anions to cations, so they compare only between sites with like neighbours, and to about 0.03 electron. A positive imbalance makes Vzz more positive, but uneven p orbitals, which aren't counted, often outweigh it.", "The gradient at Ir1 and Ir2 is less sure than the known error says.", "At La1, La2 and Zn, a coarser mesh of k-points may change the gradient by up to a quarter, or by 0.04 × 10²¹ V/m² where it is small."]}, "run_times": {"this_property": ["r²SCAN single point with electric field gradients (12 atoms, 864 k-points): 52 s on 4 vCPUs (Intel Xeon).", "r²SCAN single point with electric field gradients on a coarser k-mesh as a check (12 atoms, 500 k-points): 57 s on 4 vCPUs (Intel Xeon).", "r²SCAN single point (12 atoms, 500 k-points): 41 s on 4 vCPUs (AMD EPYC).", "Together these used 10 vCPU-minutes."]}}